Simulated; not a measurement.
{"formula": "InAl2P3", "space_group": "Cc", "property": "point defect", "of": {"defect": "Al on In's site"}, "method": {"name": "r²SCAN supercell at one k-point, searched from several starting structures in PBEsol, corrected for its size, and set against HSE06's band edges", "program": "VASP 6.6.1, with our DFT code for the band edges and the permittivity, and pydefect 0.10.1 for the correction", "known_error": "This sort of defect wasn't checked systematically, but donors' levels deeper than 0.1 eV were 0.4 eV from measured ones on average, and anion vacancies' 0.6 eV; formation energies were 0.5 eV off for Schottky and Frenkel pairs, nearly all in halides, and a like calculation of neutral oxygen vacancies was 0.8 eV off."}, "notes": ["Charges from +2 to −2 were calculated, in a supercell of 48 atoms whose images lie 10.5 Å apart. There, at one mean-value k-point, away from Γ, VASP relaxed 17 defect structures with PBEsol, and then, with r²SCAN, the best at each charge that the defect held. A relaxation stops, often at its first step in the second functional, once it is predicted to gain under 4 meV more in the first or 8 meV in the second, and that gain is counted. One that runs out of steps may have up to 50 meV left. The size correction (after Kumagai and Oba) uses a static permittivity of 10.4 to 10.5 by axis.", "An electron that might trap itself beside it wasn't sought. Only the nearest neighbours are listed, so longer bonds may be left out.", "The remaining notes are on the crystal's structure and ground state.", "The gap in r²SCAN is typically 20 to 30% too narrow, by our tests."], "caution": "Some of these results are doubtful; see the notes after them.", "values": {"host_band_gap_eV": 2.32, "stable_charges": [0], "transition_levels": [], "formation_energy_with_fermi_level_at_valence_band_top_eV": {"0": 0.09}, "formation_energy_with_fermi_level_in_mid_gap_eV": 0.09, "growth_for_these_energies": {"favours_the_defect": "most", "chemical_potentials_from_elements_at_0_K_eV": {"Al": -1.49, "In": -0.76}, "in_equilibrium_with": ["solid AlP from the Materials Project", "solid InP from the Materials Project"]}}, "structure": {"cell": {"a": 6.87, "b": 11.917, "c": 6.865, "beta": 109.34}, "sites": [["In", "4a", 0, 0.0863, 0], ["Al", "4a", 0.0002, 0.4172, 1], ["Al", "4a", 0.0007, 0.2535, 0.5006], ["P", "4a", 0.1067, 0.4179, 0.3672], ["P", "4a", 0.1331, 0.2609, 0.869], ["P", "4a", 0.137, 0.093, 0.3906]], "relaxed_in": "r²SCAN", "starting_structure": "a calculated one from the Alexandria database"}, "ground_state": {"method": "r²SCAN", "program": "our DFT code", "energy_above_hull_meV_per_atom": 3, "magnetic_order": "none"}, "notes_on_the_results": {"notes": ["Aligned by the mean electrostatic potential, HSE06's valence-band top lies 0.29 eV below r²SCAN's, and its conduction-band bottom 0.06 eV above r²SCAN's, whose gap is 1.96 eV with the supercell's settings. Unless it is said below, a deep level stays put while those edges move, so its depth changes by that edge's shift.", "The defect is neutral at every Fermi level, with no level in the gap.", "At a charge of 0, it has 4 P at 2.37 to 2.40 Å, where In had 4 P at 2.55 Å.", "These energies put the crystal 3 meV per atom above its competing phases of other formulas, which is within the functional's error, so it is taken as level with them, which narrows the chemical potentials' range or fixes them.", "With the Fermi level at the valence-band top, the formation energy is 1.44 eV at a charge of +2. By these runs that charge is never stable, and in a larger cell the defect may not keep it."]}, "run_times": {"this_property": ["Our DFT code, r²SCAN single point (12 atoms, 36 k-points): 9 s on 4 vCPUs (Intel Xeon 6975P-C).", "Our DFT code, HSE06 single point (12 atoms, 36 k-points): 42 s on 16 vCPUs (AMD EPYC).", "Our DFT code, r²SCAN single point with band energies (12 atoms, 80 k-points, bands at 4 k-points): 13 s on 4 vCPUs (Intel Xeon Platinum 8375C).", "Our DFT code, r²SCAN DFPT Γ-point phonons, permittivity and Born charges with their ground state (12 atoms, 4×4×4 k-mesh, 6×6×6 k-mesh for the density and further k-points of its own for the field's response): 7 s on one H100 GPU.", "pydefect, finite-size charge corrections, 14 runs: 2 s each on 4 vCPUs, summing to 28 s.", "Its runs, timed or not, include those on the perfect crystal, and any on an element, but not those behind its hull of competing phases."]}}